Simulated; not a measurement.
{"fragment": "CH2CHCHC", "formula": "C4H4", "face": "Ru(10-11)", "about": "Part of a network of reactions for the thermal atomic layer deposition of Ru on itself. The slab was cut from the crystal at rev-vdW-DF2's lattice (a = 2.711, c = 4.276 Å), and is 6.5 Å thick, with its lowest 50% of atoms held. In rev-vdW-DF2 its surface energy is 10% above that of the lowest face that was tried, (0001). In rev-vdW-DF2's tests of this slab with Cl, CO and an adatom, a finer k-mesh than the energies' moved an energy of adsorption by up to 0.02 eV (1.0%), a wider cell (where the site was the same) by 0.008 eV (0.4%), and more held layers by 0.09 eV (4.8%), where the percentages are of those energies' mean size.", "method": "Plane-wave PAW DFT. rev-vdW-DF2 made the structures and vibrations, from starts that learned potentials proposed, and r²SCAN+rVV10, optB88-vdW and RPBE are single points on those structures. optB88-vdW is close kin to rev-vdW-DF2, so their agreement shows little, and RPBE has no dispersion, so it binds large fragments too weakly. A star marks what is adsorbed. Each fragment is alone in its cell on a clean face, where a film that grows is crowded and rough. Energies are electronic, with no zero-point energy unless they say so. The slab is Ru56, with its lowest 28 atoms held, in a cell of 0.93 nm² by 22.5 Å, with a dipole correction. Its k-mesh is 2×2 shifted for structures and 3×3 for energies, which are extrapolated from a Gaussian smearing of 0.2 eV. Each energy had a search for lower electronic states. rev-vdW-DF2's also tested for a magnet, and the other methods have spin only where it found one. Free molecules and solids were relaxed in rev-vdW-DF2 too, in cells and meshes of their own, and each method has one cutoff for them and the slab. Atoms count as bonded within 1.22 times the sum of their covalent radii plus 0.1 Å, and hollows of different stacking aren't told apart. Wavenumbers are with the slab held still, so by the reduced mass the stretch of a bond to one of its atoms is too low, by up to about half where that atom is much the lighter.", "search": "The learned potential PET-MAD relaxed 112 starts, which were made by docking it at random sites. It then tried 64 changes to the lowest. Another learned potential relaxed 144 more starts. DFT relaxed 5 of the proposed structures.", "known_errors": ["Against 9 binding energies of H, O and small molecules on Ru, Rh and Ir, derived from measurements, the mean absolute error was 0.33 eV (29% of the mean size) in rev-vdW-DF2, 0.49 (43%) in r²SCAN+rVV10, 0.33 (29%) in optB88-vdW and 0.29 (25%) in RPBE. In rev-vdW-DF2, all of them were too strong. RPBE's error is mostly that of NH₃ and two alkanes, which it binds too weakly or not at all. In rev-vdW-DF2, 7 differences between them of over 0.2 eV (0.61 on average) were 25% off, and 100% had the right sign. So rev-vdW-DF2 missed our pass mark (0.2 eV and 25%, with differences under 50% off and 85% right in sign). Trends between faces are barely tested. No measured case had a halogen, a precursor or a large ligand, or was on Mo or a compound.", "A random 75 early fragments were searched again, about three times as hard and from another seed. In rev-vdW-DF2 that found a state over 0.1 eV lower (3% of a mean formation energy) in 6 of them, by at most 0.8 eV. The larger ones among them had had about 50 to 65 starts on PET-MAD, where later ones have 112."], "first_starts_that_became_something_else_on_PET-MAD": {"CH2CCHC* + H*": 3, "CH2CHCC* + H*": 1, "CHCH2CHC*": 1}, "formation_energy_eV": {"reaction": "4 CH4(g) → CH2CHCHC* + 6 H2(g)", "rev-vdW-DF2": 2.34, "r²SCAN+rVV10": 2.61, "optB88-vdW": 2.54, "RPBE": 3.96, "range": "1.62 eV, 57% of their mean size (0.27 eV without RPBE)", "signs": "agree"}, "in_rev-vdW-DF2": {"bonded": "C to 4 Ru; C to 1 Ru (×2); C to 2 Ru; H to 1 Ru", "bonds_to_the_slab_Å": {"C1–Ru(s)": [2.08, 2.09, 2.19, 2.25], "C2–Ru(s)": [2.22], "C4–Ru(s)": [2.26], "C6–Ru(s)": [2.19, 2.38], "H7–Ru(s)": [2.01]}, "own_bonds_Å": {"C1–C2": 1.44, "C2–H3": 1.09, "C2–C4": 1.42, "C4–H5": 1.09, "C4–C6": 1.48, "C6–H7": 1.15, "C6–H8": 1.1}, "bader_charge_e": -0.8, "bader_charges_e": {"C1": -0.56, "C2": -0.08, "H3": 0.06, "C4": -0.1, "H5": 0.05, "C6": -0.24, "H7": 0.0, "H8": 0.06}, "work_function_eV": {"clean": 5.2, "with_it": 4.53}, "d_band_centre_of_the_bonded_atoms_when_clean_eV": -1.38, "largest_move_of_a_slab_atom_Å": 0.13, "wavenumbers_cm-1": "150 188 266 319 389 394 453 480 504 692 803 870 928 1024 1030 1085 1139 1311 1353 1362 2456 2960 3046 3079", "poses_and_their_eV_above_it_on_the_structures_mesh": [["C to 4 Ru; C to 1 Ru (×2); C to 2 Ru; H to 1 Ru", 0.0], ["C to 4 Ru; C to 1 Ru (×2); C to 2 Ru", 0.15], ["C to 3 Ru; C to 1 Ru (×2); C to 2 Ru; H to 1 Ru", 0.23], ["C to 4 Ru; C to 1 Ru (×2); C to 2 Ru", 0.26], ["C to 4 Ru; C to 1 Ru (×3)", 0.28]], "structure_Å": "C1 0.00 0.00 0.90; C2 -0.45 0.82 2.00; H3 0.23 1.46 2.57; C4 -1.86 0.88 2.19; H5 -2.29 1.62 2.87; C6 -2.70 -0.25 1.73; H7 -2.17 -1.25 1.92; H8 -3.67 -0.36 2.24; Ru(s) 1.29 1.43 -0.28; Ru(s) 1.27 -1.23 -0.21; Ru(s) -1.35 1.53 0.09; Ru(s) -1.38 -1.34 0.08; Ru(s) -3.59 0.07 -0.25"}, "run_times": ["a search for a fragment's poses with the learned potential PET-MAD (64 atoms): 299 s on 16 vCPUs (Intel Xeon).", "relaxations with a learned potential, and not DFT (64 atoms): 18 s on one shared H100.", "rev-vdW-DF2 relaxation of a slab, 6 runs (56 to 64 atoms): 27 to 183 s each on 16 vCPUs (AMD EPYC, Intel Xeon).", "rev-vdW-DF2 single point on a slab, with a search for lower electronic states, 3 runs (56 to 64 atoms): 19 to 983 s each on 16 vCPUs (AMD EPYC, Intel Xeon).", "r²SCAN+rVV10 single point on a slab, with a search for lower electronic states, 2 runs (56 to 64 atoms): 112 to 134 s each on 16 vCPUs (AMD EPYC).", "optB88-vdW single point on a slab, with a search for lower electronic states, 2 runs (56 to 64 atoms): 42 to 45 s each on 16 vCPUs (AMD EPYC).", "RPBE single point on a slab, with a search for lower electronic states, 2 runs (56 to 64 atoms): 41 to 65 s each on 16 vCPUs (AMD EPYC, Intel Xeon).", "rev-vdW-DF2 force constants of an adsorbate by finite differences in the DFT code, 2 runs (64 atoms): 269 to 475 s each on 16 vCPUs (AMD EPYC, Intel Xeon)."]}